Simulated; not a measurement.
{"formula": "Ho3Mn3Ga2Si", "space_group": "P-62m", "property": "surface energy and work function", "of": {"face": "(0 0 0 1)", "terminations": ["Ho3Si, with Mn3Ga2 at 2.06 Å beneath it as cut", "Mn3Ga2, with Ho3Si at 2.06 Å beneath it as cut"]}, "method": {"name": "r²SCAN on a slab", "program": "our DFT code", "known_error": "In our r²SCAN tests on four faces of Fe and Ni, work functions were 0.25 to 1.0 eV too low, and Fe's mean surface energy matched measurement; other magnets' are untested."}, "notes": ["The slab was started in the crystal's magnetic order, and no other was tried at the face.", "The surface stress is rough: in our test on one face of a metal, it went from 0.8 to 1.9 N/m with the mesh and the thickness.", "The moments are sizes, for each element's outermost atoms, however deep those lie. Each is within a sphere whose radius is about 0.4 of its atom's shortest bond, so a change in that bond at the face changes the value by that alone.", "The slab's two sides differ, so its energy and stress are their means, and any pair of numbers is in the order of the terminations.", "The slab is bare and stoichiometric. A learned potential (PET-OMat) chose its cut and starting positions, from which r²SCAN relaxed it, with its middle held. A reconstruction may have been missed, and no other thickness was tried.", "The remaining notes are on the crystal's structure and ground state.", "A real form can lie above another if it is made at high pressure or temperature. DFT can also misrank two forms, as r²SCAN puts rutile above anatase, and hcp Co above bcc.", "Ho is calculated as trivalent, with its 4f electrons held in the core, so their moment and levels are left out. Its PAW file is pslibrary's, regenerated with an added f projector that was set by agreement with VASP.", "r²SCAN can give a metal moments that are too large, or that the real one lacks, and can choose the wrong order.", "r²SCAN's large moments on Mn made several metals' volumes over 5% too large in our tests."], "caution": "The crystal's structure or ground state is in some doubt; see the notes after the results.", "structure": {"cell": {"a": 7.047, "c": 4.115}, "sites": [["Ho", "3f", 0.4166, 0, 0], ["Mn", "3g", 0.7693, 0, 0.5], ["Ga", "2d", "1/3", "2/3", 0.5], ["Si", "1a", 0, 0, 0]], "relaxed_in": "r²SCAN", "starting_structure": "a calculated one from the Materials Project", "slab": {"atoms": 54, "thickness_A": 12.3, "surface_cell": {"a": 7.07, "b": 12.16, "gamma": 89.5}}}, "values": {"mean_surface_energy_J_per_m2": 1.59, "work_function_eV": [3.49, 4.03], "mean_tensile_surface_stress_averaged_over_directions_N_per_m": 0.6, "outer_atoms_move_out_from_slab_middle_A": [{"Ho": -0.04, "Si": -0.09}, {"Mn": -0.16, "Ga": -0.08}], "moment_within_spheres_of_topmost_atoms_μB": [{"Mn": 3.77}, {"Mn": 3.95}], "their_moment_within_spheres_in_the_crystal_μB": [{"Mn": 3.82}, {"Mn": 3.82}]}, "ground_state": {"method": "r²SCAN", "program": "our DFT code", "energy_above_hull_meV_per_atom": 26, "magnetic_order_without_4f_moments": "antiferromagnetic"}, "notes_on_the_results": {"notes": ["The cut breaks 20.9 Ho–Mn (3.21 to 3.30 Å), 14.0 Ho–Ga (2.94 to 2.96 Å) and 7.0 Mn–Si (2.60 to 2.63 Å) bonds per nm², for the two new faces together.", "The remaining notes are on the crystal's structure and ground state.", "The crystal lies 26 meV per atom above another structure of this formula, one from the Materials Project in space group P-6.", "A non-collinear magnetic order, of which none was calculated, is likely to be lower.", "In its magnetic order, a distortion strains the crystal by up to 0.6% and shifts atoms by up to 0.03 Å, which is averaged out in the structure that is given."]}, "run_times": {"this_property": ["The learned potential PET-OMat, first guess at the structure, which DFT may not use (18 atoms): 17 s on 4 vCPUs (AMD EPYC).", "The learned potential PET-OMat, screening and relaxations of candidate slabs, 4 runs: from 28 s (at most 96 atoms, 1 face) to 4.0 min (at most 116 atoms, 2 faces) on 16 vCPUs (AMD EPYC), summing to 8.5 min.", "Our DFT code, r²SCAN relaxation in a fixed cell, 4 runs (spin-polarised, cell with vacuum): from 94 s (18 atoms, 54 k-points, 6 steps) to 8.1 min (54 atoms, 18 k-points, 6 steps) on 16 vCPUs, summing to 16 min.", "Our DFT code, r²SCAN single point, 8 runs (spin-polarised): from 1.9 min (18 atoms, 640 k-points) to 9.6 min (36 atoms, 56 k-points, cell with vacuum) on 16 vCPUs, summing to 39 min.", "Together these used 17 vCPU-hours.", "These runs were for 4 cuts of its faces together."]}}